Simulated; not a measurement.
{"formula": "SnS2", "space_group": "P-3m1", "property": "the electronic and static permittivities, Born charges and optical vibrations at Γ", "method": {"name": "the dielectric response, starting from the crystal as relaxed in r²SCANh", "program": "our DFT code", "run_in": "r²SCANh", "by_quantity": ["birefringence: r²SCANh, of the electrons alone, at long wavelengths; in size", "refractive index: r²SCANh, of the electrons alone, at long wavelengths"], "in_general": "Perturbation theory gives the electronic permittivity and, except in most magnets, the Born charges. Where it can't take the ground state's functional, another stands in. Harmonic vibrations give the ions' part. Against measurements, r²SCAN's electronic permittivity was typically 5% off (HSE06's 2%), at worst 31% high or 66% low, and the top frequency 3%. Across 120 crystals, r²SCAN's static permittivity was typically 4% off below 20, and 21% above. Our DFT code gives the electrons' response and force constants. A repeat uses VASP. Our own scripts take slopes where runs give only forces or Berry phases, impose symmetry and sum rules, find the modes, and apply Gonze and Lee's formulas.", "caveats": ["Our DFT code calculated the response to a field and the vibrations at Γ by perturbation theory in r²SCANh, for the relaxed crystal. The field's k-mesh was a little too coarse. So the response is corrected by two thirds of the change that r²SCAN shows from that mesh to a converged one, since HSE06's electronic permittivity changed by about that share in our tests."]}, "values": {"electronic_permittivity": 5.83, "static_permittivity": 11.9, "refractive_index": 2.415, "birefringence": 0.594, "lowest_optical_vibration_at_Γ_in_cm⁻¹": 206, "highest_vibration_at_Γ_without_the_longitudinal_shift_in_cm⁻¹": 350, "highest_vibration_at_Γ_with_the_longitudinal_shift_in_cm⁻¹": 364}, "structure": {"cell": {"a": 3.667, "c": 6.276}, "sites": [["Sn", "1a", 0, 0, 0], ["S", "2d", "1/3", "2/3", 0.2312]], "relaxed_in": "r²SCANh", "starting_structure": "a measured one from the Crystallography Open Database"}, "notes_on_the_results": {"notes": ["Our DFT code calculated the response to a field and the vibrations at Γ by perturbation theory in r²SCANh, for the relaxed crystal. The field's k-mesh was a little too coarse. So the response is corrected by two thirds of the change that r²SCAN shows from that mesh to a converged one, since HSE06's electronic permittivity changed by about that share in our tests. Uncorrected, its mean is 5.80.", "Electronic permittivity ε∞, with the ions held: 6.74 in the plane of a and b and 4.01 along c, with a mean of 5.83. Well below the gap and above the vibrations, the mean gives a refractive index of 2.415, and the birefringence is 0.594, with the lower index for a field along c.", "Born charges in e, as means over directions: Sn +3.81 (principal values +1.55, +4.93 and +4.93), S −1.90 (principal values −2.47, −2.47 and −0.78).", "Static permittivity, with the ions free and the cell held: 15.7 in the plane of a and b and 4.33 along c, with a mean of 11.9. Of the 6.10 that the ions add to the mean, 5.99 comes from the vibration at 209 cm⁻¹ (kinetic energy 65% S and 35% Sn). The polar vibrations' mean frequency, weighted by what each adds and taken over inverse squares, is 210 cm⁻¹.", "Optical vibrations at Γ, without the longitudinal shift, in cm⁻¹: 206 (×2), 209* (×2), 319, 350*. Those marked * are infrared-active. The lowest one's kinetic energy is 100% S, and the highest one's 65% S and 35% Sn. With the field that a long polar wave brings, the highest frequency in any direction is 364 cm⁻¹."]}, "run_times": {"this_calculation": ["Our DFT code, r²SCANh DFPT Γ-point phonons with their ground state (3 atoms, 243 k-points): 89 s on 16 vCPUs (Intel Xeon).", "Our DFT code, r²SCANh single point (3 atoms, 75 k-points): 5 s on 16 vCPUs (Intel Xeon).", "Our DFT code, r²SCANh DFPT permittivity and Born charges with their ground state, 2 runs (3 atoms): 23 s (75 k-points) and 1.7 min (288 k-points) on 16 vCPUs (Intel Xeon).", "Our DFT code, r²SCAN DFPT permittivity and Born charges with their ground state, 2 runs (3 atoms): 45 s (243 k-points, 400-point k-mesh for the field's response in a reduced basis) and 64 s (288 k-points) on 4 vCPUs (Intel Xeon).", "Together these used 66 vCPU-minutes."]}}